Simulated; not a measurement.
{"film": "amorphous SiOₓ with x = 1.5", "guest": "Cs", "charge": "+1", "method": "Plane-wave PAW DFT in our DFT code, at Γ, in fixed periodic cells with one added atom of the guest. Many starts were proposed by a learned potential, and r²SCAN found every structure here, with a cutoff of 330 eV, coarse grids and a held total spin. Energies are single points at those structures, with a free spin and the program's search for lower electronic states, in r²SCAN, r²SCAN+rVV10 and PBEsol at 570 eV, and in HSE06 and DD-PBE0 at 510 eV. (The cutoffs are smooth, and the program's warnings quote their upper ends, 10% higher.) Another method may prefer another site, spin or path than r²SCAN's. DD-PBE0 is PBE0 with 1/ε∞ of exact exchange, here 0.39. A full shell with a wide gap was tested for a magnetic state only in r²SCAN. There is no spin–orbit coupling, and no thermal or zero-point term. A cell's highest filled and lowest empty Kohn–Sham levels are given where they lie at the guest, shifted for its images, which can put them outside the gap.", "cells": "The film is modelled by 5 periodic cells, with no surface, which were chosen from 12 for a low energy and a wide gap. Each was built from chosen groups, with no dangling bond, by Wooten, Winer and Weaire's bond switching on our own rough springs, at a chosen 2.2 g/cm³, so its chemistry is assumed, and a deposited film has more defects. The learned potential PET-MAD-S 1.6 then relaxed each, with or without a brief anneal, and kept whichever of 60 or more local disturbances lowered it, and r²SCAN+rVV10 relaxed it to zero stress. This record uses 2 of them.", "check_against_measurements": "This film and charge haven't been checked. In the method's main check, which it missed, singly charged ions' barriers in SiO₂ and As₂Se₃ were about a quarter too low. Six looser comparisons were from 56% too low to 31% too high, and four disputed or doubtful measurements were missed by factors of 2 to 9.", "known_errors": "Cells' barriers scatter by a median 21% of their mean. A missed chain leaves a barrier too high, and a missed site too low. Searched twice as hard from another seed, 11 barriers under 2.8 eV moved by a mean of 7% (37% at worst). Higher ones are usually too high: 11 moved by a mean of 12% (39% at worst), mostly downwards. The RPA, at r²SCAN's structures, differed from 113 full shells' barriers by a mean of 4%, and VASP's r²SCAN from 14 barriers by 1%. In cells four times as large, 9 barriers at charge +1 moved by a mean of 1.4%, and 3 other saddles weren't found again. Real films have rarer and deeper traps, and other defects, than a few small cells do.", "film_alone": {"atoms_in_a_cell": {"Si": 44, "O": 66}, "density_g_per_cm3": 2.22, "r²SCAN_permittivity_at_Γ_as_a_median_of_three_cells": {"static": 4.45, "optical": 2.58}, "gap_at_Γ_eV": {"r²SCAN": 3.25, "r²SCAN+rVV10": 3.2, "PBEsol": 2.83, "HSE06": 4.02, "DD-PBE0": 5.84}}, "definitions": "A cell's barrier is the highest top on the lowest chain of hops found that takes the guest from its lowest site to a site at least 10 Å away, and counts from the lowest site. The search, in r²SCAN, pulled the guest from the low sites in many directions, ran elastic bands between some of them, converged the saddles that mattered, and relaxed to both sides of each. The other methods were run only at the first site and r²SCAN's one or two highest tops, so they can miss their own highest. It's that atom's own barrier, with no field and no other defect. The charge is the whole cell's, and the barrier has no correction for its images. The film's strain energy is that of its atoms as they stand, with the guest taken away, over the untouched film. Its lasting change compares the last site with the first, each emptied and relaxed. Two of the film's atoms count as bonded up to 0.33 Å over their covalent radii's sum, unless both are Si, Ge, B or P and they share two or more N, O or C neighbours. A bond is listed as broken or made only if their distance also changes by over 0.5 Å, and a metal's contacts with metals, Si or Ge aren't listed.", "this_charge's_mean_energy_over_the_stablest_at_mid-gap_eV": {"r²SCAN": 0.0, "HSE06": 0.0}, "mean_barrier_eV": {"r²SCAN": 2.85, "r²SCAN+rVV10": 2.81, "PBEsol": 2.47, "HSE06": 2.86, "DD-PBE0": 2.85}, "methods_spread_percent_of_r²SCAN's": 14, "methods_agree_on_the_cells'_order": true, "rates": {"about": "log₁₀ of the rate a second of such a move, from each method's mean barrier, with an assumed prefactor of 10¹³ a second, no field, and the film and the charge unchanged. An error of 0.2 eV is 1.5 powers of ten at 400 °C.", "100 °C": {"r²SCAN": -25.5, "r²SCAN+rVV10": -25.0, "PBEsol": -20.4, "HSE06": -25.6, "DD-PBE0": -25.5, "r²SCAN's_slowest_and_fastest_cells": [-27.4, -23.7]}, "400 °C": {"r²SCAN": -8.3, "r²SCAN+rVV10": -8.0, "PBEsol": -5.5, "HSE06": -8.4, "DD-PBE0": -8.3, "r²SCAN's_slowest_and_fastest_cells": [-9.4, -7.3]}}, "by_cell": {"cell 1": {"search": "156 pulls and 7 bands met 20 sites and 10 converged saddles, in 6,116 force calls, of which the last 3,660 gained little or nothing.", "barrier_eV": {"r²SCAN": 2.72, "r²SCAN+rVV10": 2.69, "PBEsol": 2.37, "HSE06": 2.68, "DD-PBE0": 2.66}, "r²SCAN": {"lowest_site": {"film's_bonds_changed": {"broken": {"Si–Si": 1, "Si–O": 1}, "made": {"Si–O": 1, "Si–Si": 1}}, "neighbours_Å": "O 2.99, O 3.11, O 3.23, O 3.31, O 3.38, O 3.45, O 3.49, O 3.50", "cell's_moment_μB": 0, "film's_strain_energy_eV": -0.56, "atoms_within_3.6_Å_of_the_guest_xyz": "O -1.62 -1.49 -2.02; O 0.56 2.07 2.26; O 1.68 -2.71 0.50; O -1.62 1.92 -2.16; O 0.52 -1.97 2.70; O 3.18 0.58 -1.22; O 2.62 2.20 0.66; O -2.73 -0.33 2.16"}, "highest_top": {"distance_from_the_lowest_site_Å": 11.5, "film's_bonds_changed_since_then": "none", "neighbours_Å": "O 2.65, O 2.69, O 2.71, O 2.98, O 3.05, O 3.18, O 3.27, O 3.28, Si 3.35", "cell's_moment_μB": 0, "film's_strain_energy_eV": 0.74, "atoms_within_3.6_Å_of_the_guest_xyz": "O -0.97 -2.28 -0.94; O 1.81 0.26 1.98; O -1.07 2.43 -0.54; O 0.25 2.39 1.77; O 2.61 -1.57 0.16; Si -1.29 -1.58 -2.40; O -0.54 -2.67 1.63; Si 0.85 1.28 2.79; O -0.39 0.37 3.22; O -0.11 1.61 -2.85; Si 0.03 0.09 -3.35; Si 2.82 -0.95 1.66; Si -0.59 3.31 0.75; Si -0.87 -3.42 0.21"}, "hops": [{"top_eV": 1.36, "neighbours_at_the_top_Å": "O 2.73, O 2.80, O 2.85, O 2.90, O 3.20", "next_site_eV": 0.18, "neighbours_there_Å": "O 2.93, O 3.05, O 3.12, O 3.19, O 3.21, O 3.25, O 3.38, O 3.48, O 3.49, O 3.65", "guest_moves_Å": 5.3, "film's_largest_move_Å": 0.1}, {"top_eV": 2.68, "neighbours_at_the_top_Å": "O 2.65, O 2.75, O 2.81, O 2.82, O 2.86, O 2.92, O 3.00", "next_site_eV": 0.07, "neighbours_there_Å": "O 3.10, O 3.18, O 3.22, O 3.23, O 3.30, O 3.32, O 3.32, O 3.46, O 3.58, O 3.63, O 3.67", "guest_moves_Å": 6.5, "film's_largest_move_Å": 0.2, "lesser_sites_passed": 1}, {"top_eV": 2.72, "neighbours_at_the_top_Å": "O 2.65, O 2.69, O 2.71, O 2.98, O 3.05, O 3.18, O 3.27, O 3.28, Si 3.35", "next_site_eV": 0.18, "neighbours_there_Å": "O 2.93, O 3.05, O 3.12, O 3.19, O 3.21, O 3.25, O 3.38, O 3.48, O 3.49, O 3.65", "guest_moves_Å": 6.1, "film's_largest_move_Å": 0.2}], "film's_bonds_changed_at_the_end": "none", "lasting_change_in_the_film_eV": 0.0}}, "cell 2": {"search": "4 paths that a learned potential proposed, 216 pulls and 9 bands met 17 sites and 10 converged saddles, in 7,807 force calls, of which the last 4,726 gained little or nothing.", "barrier_eV": {"r²SCAN": 2.99, "r²SCAN+rVV10": 2.92, "PBEsol": 2.58, "HSE06": 3.03, "DD-PBE0": 3.04}, "r²SCAN": {"lowest_site": {"film's_bonds_changed": "none", "neighbours_Å": "O 2.95, O 3.12, O 3.12, O 3.18, O 3.24, O 3.37", "cell's_moment_μB": 0, "film's_strain_energy_eV": 0.19, "atoms_within_3.6_Å_of_the_guest_xyz": "O 1.17 -2.69 -0.33; O 2.10 1.83 -1.40; O -2.29 0.82 1.96; O -0.34 2.24 -2.23; O -3.19 0.30 -0.51; O 2.34 -1.72 1.70"}, "highest_top": {"distance_from_the_lowest_site_Å": 9.9, "film's_bonds_changed_since_then": "none", "neighbours_Å": "O 2.67, O 2.80, O 2.88, O 2.92, O 2.95, O 2.95, O 3.43", "cell's_moment_μB": 0, "film's_strain_energy_eV": 1.25, "atoms_within_3.6_Å_of_the_guest_xyz": "O 0.74 -2.38 -0.96; O -1.42 2.05 1.26; O 0.74 -2.14 1.78; O -2.29 -0.37 1.77; O 1.94 1.68 -1.45; O -2.83 0.65 -0.50; Si -2.69 1.03 1.07; Si 1.83 -1.65 -1.99; Si -0.01 2.96 1.28; Si 2.02 2.52 -0.05; Si 0.58 -3.15 0.49; Si 1.74 0.62 -2.70; O 3.04 -1.24 -0.97; O 0.38 -0.18 3.41; O 2.95 1.64 0.99"}, "hops": [{"top_eV": 2.67, "neighbours_at_the_top_Å": "O 2.67, O 2.73, O 2.83, O 2.84, O 2.90, O 2.94, O 3.18, Si 3.26", "next_site_eV": 0.45, "neighbours_there_Å": "O 2.97, O 3.05, O 3.12, O 3.13, O 3.16, O 3.21, O 3.26, O 3.30, O 3.33, O 3.37, O 3.39", "guest_moves_Å": 5.8, "film's_largest_move_Å": 0.3, "lesser_sites_passed": 1}, {"top_eV": 2.99, "neighbours_at_the_top_Å": "O 2.67, O 2.80, O 2.88, O 2.92, O 2.95, O 2.95, O 3.43", "next_site_eV": 2.62, "neighbours_there_Å": "O 2.67, O 2.89, O 2.90, O 2.90, O 2.94, O 2.98, O 3.02, O 3.17, O 3.35", "guest_moves_Å": 5.3, "film's_largest_move_Å": 0.5, "lesser_sites_passed": 2}], "film's_bonds_changed_at_the_end": "none", "lasting_change_in_the_film_eV": 0.0}}}, "run_times": ["further relaxations at one charge, in r²SCAN at the searches' cutoff, in our DFT code, 2 runs (111 atoms): 61 s each on one H100.", "a stretch of the search for hops, in r²SCAN at the searches' cutoff, in our DFT code, 3 runs (111 atoms): 302 to 619 s each on one H100.", "single points in r²SCAN, with the search for lower states, in our DFT code, 5 runs (110 to 111 atoms): 144 to 284 s each on 8 vCPUs (AMD EPYC 9755).", "single points in r²SCAN, then r²SCAN+rVV10, then PBEsol, with the search for lower states, in our DFT code, 5 runs (111 atoms): 84 to 133 s each on 8 vCPUs (AMD EPYC 9755).", "single points in HSE06, then DD-PBE0, with the search for lower states, in our DFT code, 5 runs (111 atoms): 14 to 23 s each on one H100.", "relaxations of the film with the guest taken out, in r²SCAN at the searches' cutoff, in our DFT code, 2 runs (110 atoms): 196 to 228 s each on 4 vCPUs (AMD EPYC 9755).", "searches for saddles and their ends with a learned potential, and not DFT, 2 runs (111 atoms): 122 to 199 s each on one shared H100.", "saddles from proposed paths, in r²SCAN at the searches' cutoff, in our DFT code (111 atoms): 51 s on one H100."]}